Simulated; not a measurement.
{"formula": "ZnAu2(CN)8·8H2O", "space_group": "P-1", "property": "refractive index and optical absorption", "method": {"name": "r²SCAN+rVV10 by independent particles, moved to HSE06's gap, without excitons, local fields, phonons or spin–orbit coupling", "program": "dft", "known_error": "In our tests on 54 crystals with direct gaps over 1.2 eV, it missed the refractive index measured below the gap by 3% on average, while Abbe numbers were about a quarter too high, and absorption near the edge was often only half the measured."}, "notes": ["Local fields would lower the index and the absorption most for light polarised perpendicular to its chains. If p, d or f levels of Au form a band edge, spin–orbit coupling mixes them, which can brighten a weak or forbidden transition, though not one that parity forbids, and can shrink the spread between polarisations.", "Coordinates of k are in the reciprocal axes of the conventional cell.", "The remaining notes are on the crystal's structure and ground state.", "In our tests on compounds of Rh, Ir, Pd, Pt or Au with oxygen or a halogen, the gap in r²SCAN+rVV10 was typically 30 to 50% narrower than HSE06's, which may itself be too wide."], "caution": "Some of these results are doubtful; see the notes after them.", "values": {"refractive_index_at_long_wavelengths": 1.61, "electronic_permittivity": 2.6, "refractive_index_at_589_nm": 1.63, "refractive_index_at_589_nm_by_polarisation": {"at 10° from a": 1.5, "at 27° from b": 1.67, "at 36° from c": 1.71}, "birefringence_at_long_wavelengths": 0.199, "birefringence_at_589_nm": 0.21, "abbe_number": 47, "onset_of_direct_absorption_at_1_per_μm_eV": 6.04, "onset_above_band_gap_eV": 0.49, "onset_of_direct_absorption_at_10_per_μm_eV": 6.32, "direct_absorption_at_589_nm_per_μm": 0, "efficiency_of_an_ideal_solar_cell_0.5_μm_thick_by_direct_absorption_percent": 0.0}, "structure": {"cell": {"a": 6.369, "b": 8.289, "c": 10.159, "alpha": 93.61, "beta": 104.9, "gamma": 99.47}, "sites": [["Zn", "1a", 0, 0, 0], ["Au", "1f", 0.5, 0, 0.5], ["Au", "1g", 0, 0.5, 0.5], ["C", "2i", 0.01, 0.4241, 0.6832], ["C", "2i", 0.0967, 0.7309, 0.5893], ["C", "2i", 0.3233, 0.0063, 0.3081], ["C", "2i", 0.4531, 0.2246, 0.5519], ["O", "2i", 0.0151, 0.2547, 0.0304], ["O", "2i", 0.2613, 0.0285, 0.9123], ["O", "2i", 0.3974, 0.4476, 0.163], ["O", "2i", 0.4154, 0.7034, 0.0027], ["N", "2i", 0.0215, 0.3826, 0.7906], ["N", "2i", 0.1523, 0.8645, 0.642], ["N", "2i", 0.2242, 0.0099, 0.1966], ["N", "2i", 0.4291, 0.3553, 0.5834], ["H", "2i", 0.0195, 0.3016, 0.9439], ["H", "2i", 0.1461, 0.3202, 0.0986], ["H", "2i", 0.2307, -0.0051, 0.8148], ["H", "2i", 0.2672, 0.7299, 0.9752], ["H", "2i", 0.3834, 0.1248, 0.9384], ["H", "2i", 0.4051, 0.6181, 0.0651], ["H", "2i", 0.4702, 0.4932, 0.2576], ["H", "2i", 0.4975, 0.3906, 0.1259]], "relaxed_in": "r²SCAN+rVV10", "starting_structure": "a measured one from the Crystallography Open Database"}, "ground_state": {"method": "r²SCAN+rVV10", "program": "dft", "energy_above_hull_meV_per_atom": 298, "magnetic_order": "none"}, "notes_on_the_results": {"notes": ["Every transition is moved up by 1.58 eV, which makes the least direct gap 5.56 eV, as in HSE06. That is also its band gap, to within 0.02 eV.", "The transition across r²SCAN+rVV10's least direct gap, at the zone-boundary point k = (0.5, 0, 0), is weak: its Kane energy 2|p|²/m is 0.03 eV, as a mean over polarisations. The first transition at that point whose mean Kane energy is 1 eV or more lies 1.34 eV higher.", "Direct absorption that is under 1 per μm, but can still matter in a thick piece, begins at the least direct gap of 5.56 eV.", "Some polarisation reaches 1 per μm at 5.77 eV, but from 5.79 to 6.01 eV none does, and only at 6.85 eV do they all. The first polarisation lies at 44° from c and the last at 7° from a, 66° apart. In between, the strongest absorption falls back to 0.38 per μm, at 5.98 eV.", "Up to 13 eV, the mean ε₂, smoothed, has peaks of 0.41 at 6.3 eV, 3.5 at 7.6 eV and 5.3 at 9.8 eV.", "A weaker band lies below the main absorption, and the onset at 1 per μm may be either's.", "The onsets share the error of HSE06's gap. In our tests on crystals other than halides to which it gave 4 to 6 eV, HSE06 missed 14 measured band gaps by 0.4 eV on average, nearly always too narrow, and 28 edges of absorption by as much, either way.", "The remaining notes are on the crystal's structure and ground state.", "Its volume ends 6% smaller than in the measured structure from which it began. The calculation leaves out thermal and zero-point expansion."]}, "run_times": {"this_property": ["HSE06 single point with band energies (43 atoms, 12 k-points, bands at 6 k-points): 35 s on 16 vCPUs (AMD EPYC).", "r²SCAN+rVV10 single point with independent-particle optics, 2 runs (43 atoms, 40 k-points): 36 s (1 k-point for the optics, 69 empty bands) and 4.5 min (115 empty bands) on 16 vCPUs (AMD EPYC).", "Together these used 91 vCPU-minutes."]}}